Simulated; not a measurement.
{"formula": "MoSe2", "space_group": "P6_3/mmc", "property": "point defect", "of": {"defect": "Re on Mo's site"}, "method": {"name": "HSE06 supercell at one k-point, with the atoms relaxed from where r²SCAN+rVV10 left them after a search in PBEsol, and corrected for its size, with r²SCAN+rVV10's changes of energy in a larger supercell of 114 atoms", "program": "VASP 6.6.1, with our DFT code for the band gap and the permittivities, and pydefect 0.10.1 for the correction", "known_error": "Twenty donors' levels were 0.13 eV from measured ones on average, but the eight deeper than 0.1 eV were 0.3 off and the worst 1.2; those tests had no larger supercell and no relaxation in the hybrid."}, "notes": ["Charges from +3 to −1 were calculated, in a supercell of 54 atoms whose images lie 9.9 Å apart. There, at one mean-value k-point, away from Γ, VASP relaxed 18 defect structures with PBEsol, and then, with r²SCAN+rVV10, the best at each charge that the defect held. A relaxation stops, often at its first step in the second functional, once it is predicted to gain under 4 meV more in the first or 8 meV in the second, and that gain is counted. One that runs out of steps may have up to 50 meV left. The size correction (after Kumagai and Oba) uses a static permittivity of 6.8 to 16.4 by axis."], "caution": "Some of these results are doubtful; see the notes after them.", "structure": {"cell": {"a": 3.305, "c": 13.092}, "sites": [["Mo", "2c", "1/3", "2/3", 0.25], ["Se", "4f", "1/3", "2/3", 0.6234]], "relaxed_in": "r²SCAN+rVV10", "starting_structure": "a calculated one from the Materials Project"}, "values": {"stable_charges": null, "transition_levels": null}, "ground_state": {"method": "r²SCAN+rVV10", "program": "our DFT code", "energy_above_hull_meV_per_atom": 0, "magnetic_order": "none"}, "notes_on_the_results": {"notes": ["VASP then relaxed the perfect cell and four of the defect's structures in HSE06, on the same lattice but without dispersion forces. The perfect cell's atoms moved by up to 0.02 Å, which gained 0.18 eV, and the defect's structures were given the same moves beforehand. The valence-band top is the perfect cell's highest level, moved by r²SCAN's step from its k-point to the true top. The gap of 1.41 eV is HSE06's by our DFT code on r²SCAN's structure, plus the 0.02 eV by which relaxing widened it at the cell's k-point.", "With r²SCAN+rVV10, VASP also relaxed the states that are stable or nearly so in a larger supercell, of 114 atoms whose images lie 14.4 Å apart, and corrected them likewise. That changed their energies by −0.01 eV at +1, +0.04 eV at 0 and +0.01 eV at −1. HSE06 wasn't run in that cell, and its energies at those charges are given the same changes.", "Its levels in HSE06 aren't settled, since not every run finished soundly.", "Counting from the valence-band top, the study from r²SCAN+rVV10's energies, in HSE06's gap of 1.39 eV on r²SCAN's structure, has (+1/0) at 1.04 eV; (0/−1) at 1.34 eV.", "These further numbers aren't settled. By HSE06's own states, at +1, 0 and −1, (+1/0) lies 0.45 eV below the conduction-band bottom, and (0/−1) lies 0.00 eV below the conduction-band bottom.", "The remaining notes are on the crystal's structure and ground state.", "At its size, the gap in r²SCAN+rVV10 is typically 20 to 40% too narrow, by our tests, and can be under half the real one."]}, "run_times": {"this_property": ["Our DFT code, r²SCAN single point, 2 runs (6 atoms): 9 s (98 k-points) and 13 s (363 k-points) on 4 vCPUs (Intel Xeon).", "Our DFT code, r²SCAN single point with band energies, 3 runs (6 atoms): from 6 s (243 k-points, bands at 4 k-points) to 12 s (98 k-points, bands at 18 k-points) on 4 vCPUs, summing to 26 s.", "Our DFT code, HSE06 single point with band energies (6 atoms, 128 k-points, bands at 3 k-points): 28 s on 16 vCPUs (AMD EPYC).", "Our DFT code, r²SCAN DFPT Γ-point phonons, permittivity and Born charges with their ground state (6 atoms, 300 k-points, 300-point k-mesh for the density and further k-points of its own for the field's response): 25 s on 16 vCPUs (AMD EPYC).", "pydefect, finite-size charge corrections, 29 runs: 2 to 3 s each on 4 vCPUs, summing to 66 s.", "Its runs, timed or not, include those on the perfect crystal, and the semilocal search for the defect's structures."]}}